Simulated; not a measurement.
{"material": "amorphous Y₀.₉Er₀.₁O₁.₅ on 4H-SiC", "family": "amorphous insulators on GaN and silicon carbide", "design": {"channel": "4H-SiC", "host": "Y", "guest": "Er", "share": 0.1, "nitrogen": 0}, "what": "one periodic stack of amorphous Y₀.₉Er₀.₁O₁.₅ and 4H-SiC(0001), with two interfaces", "formula": "Er4Y34C120H24O69Si120", "method": "Quenched from the melt with the learned potential PET-MAD, and partly relaxed in r²SCAN (our DFT code) with the channel's inner planes held. The barriers use this stack's line-up, HSE06 edges for the channel, and dielectric-dependent PBE0 edges for the vibrating glass. The channel is two mirrored halves, whose backs are capped with hydrogen and face each other across a gap.", "check_against_measurements": {"summary": "Barriers for holes were compared with 18 photoemission values from three groups, mostly of simple oxides on GaN. A change of insulator within one group's values was 0.63 eV off, against 1.03 eV for predicting no change, but among the metal oxides alone it was hardly better than predicting no change. Barriers for electrons failed the same check (1.6 eV off, no better than no change), and oxynitrides, the interface's own dipole and the other properties are unchecked.", "properties": {"barrier for holes": {"bar": "missed, with an error in a change of 0.63 eV, where 0.5 was allowed and predicting no change gives 1.03", "least_change_taken_as_resolved": "0.65 eV"}}, "failed": {"barrier for electrons": "an error in a change of 1.63 eV, against a bar of 0.50 and 1.60 for predicting no change"}}, "known_limit": "Against 12 measured cases on GaN and SiC, ten of this method's conduction edges were within about 0.8 eV, as often high as low. MgO's was about 3 eV too low, and that of an oxide of Al and Ti 1.5 eV too high. So a change in the barrier for electrons between insulators was no better than predicting none. Where our DFT code holds a lanthanide's 4f shell in the core, it uses pslibrary's PAW files with an added f projector. That projector was set by agreement with VASP, so a repeat in VASP isn't wholly independent.", "caveats": ["The learned potential treated Er as Y. DFT has Er with its 4f shell in the core, so the edges leave out any 4f levels.", "By our own rule, a cell is partly crystallised if its cations' strongest Bragg peak is over half a perfect crystal's. Glassy ones have 0.15 to 0.4 of it, and some lie between.", "The hybrid's gaps of these glasses can miss those of real films by about 2 eV either way. Silica's is 9.9 eV against a measured 8.9 (Afanas'ev and Stesmans, 2000), and MgO's barriers on GaN are 2.3 eV for holes and 0.1 for electrons, against a measured 1.2 and 2.8 (Supardan and colleagues, 2019)."], "quench_ps": 13.8, "partly_crystallised": false, "strongest_bragg_peak_of_the_cations": 0.329, "barriers_ev": {"electrons": 0.182, "holes": 2.288}, "r2scan_gap_at_one_k_point_ev": 1.427, "largest_force_left_ev_angstrom": 0.076, "structure_from_learned_potential": {"lattice_angstrom": [[9.228, 5.328, 0.0], [-9.228, 5.328, 0.0], [0.0, 0.0, 45.243]], "sites_fractional": [["Si", 0.9978, 0.4999, 0.6071], ["Si", 0.1715, 0.8366, 0.6072], ["Si", 0.0013, 0.0035, 0.6068], ["Si", 0.1669, 0.3333, 0.6051], ["Si", 0.3362, 0.6635, 0.607], ["Si", 0.3303, 0.1707, 0.6057], ["Si", 0.5025, 0.4997, 0.6057], ["Si", 0.6702, 0.8323, 0.6065], ["Si", 0.501, 0.9975, 0.605], ["Si", 0.6587, 0.3292, 0.6052], ["Si", 0.8417, 0.6716, 0.6066], ["Si", 0.8311, 0.1712, 0.6062], ["C", 0.1684, 0.6672, 0.5936], ["C", 0.335, 0.0025, 0.5926], ["C", 0.1643, 0.1667, 0.5913], ["C", 0.3353, 0.4996, 0.5919], ["C", 0.5013, 0.8305, 0.5924], ["C", 0.4974, 0.3335, 0.5911], ["C", 0.6712, 0.667, 0.5924], ["C", 0.834, 0.0029, 0.593], ["C", 0.6649, 0.1661, 0.5914], ["C", 0.8312, 0.4989, 0.5929], ["C", 0.0055, 0.838, 0.5926], ["C", 0.9999, 0.3353, 0.5922], ["Si", 0.1669, 0.6667, 0.5509], ["Si", 0.3333, 0.0003, 0.5504], ["Si", 0.1659, 0.1663, 0.5499], ["Si", 0.3337, 0.5001, 0.5502], ["Si", 0.5001, 0.8324, 0.5503], ["Si", 0.4994, 0.3334, 0.5498], ["Si", 0.6676, 0.6666, 0.5504], ["Si", 0.8335, 0.0006, 0.5506], ["Si", 0.6664, 0.1665, 0.5499], ["Si", 0.8329, 0.4998, 0.5506], ["Si", 0.0012, 0.8344, 0.5505], ["Si", 0.9998, 0.3338, 0.5503], ["C", 0.1667, 0.5, 0.5363], ["C", 0.3333, 0.8333, 0.5363], ["C", 0.1667, 1.0, 0.5363], ["C", 0.3333, 0.3333, 0.5363], ["C", 0.5, 0.6667, 0.5363], ["C", 0.5, 0.1667, 0.5363], ["C", 0.6667, 0.5, 0.5363], ["C", 0.8333, 0.8333, 0.5363], ["C", 0.6667, 1.0, 0.5363], ["C", 0.8333, 0.3333, 0.5363], ["C", 0.0, 0.6667, 0.5363], ["C", 0.0, 0.1667, 0.5363], ["Si", 0.1667, 0.5, 0.4944], ["Si", 0.3333, 0.8333, 0.4944], ["Si", 0.1667, 1.0, 0.4944], ["Si", 0.3333, 0.3333, 0.4944], ["Si", 0.5, 0.6667, 0.4944], ["Si", 0.5, 0.1667, 0.4944], ["Si", 0.6667, 0.5, 0.4944], ["Si", 0.8333, 0.8333, 0.4944], ["Si", 0.6667, 1.0, 0.4944], ["Si", 0.8333, 0.3333, 0.4944], ["Si", 0.0, 0.6667, 0.4944], ["Si", 0.0, 0.1667, 0.4944], ["C", 0.1667, 0.6667, 0.4805], ["C", 0.3333, 0.0, 0.4805], ["C", 0.1667, 0.1667, 0.4805], ["C", 0.3333, 0.5, 0.4805], ["C", 0.5, 0.8333, 0.4805], ["C", 0.5, 0.3333, 0.4805], ["C", 0.6667, 0.6667, 0.4805], ["C", 0.8333, 0.0, 0.4805], ["C", 0.6667, 0.1667, 0.4805], ["C", 0.8333, 0.5, 0.4805], ["C", 0.0, 0.8333, 0.4805], ["C", 0.0, 0.3333, 0.4805], ["Si", 0.1667, 0.6667, 0.4387], ["Si", 0.3333, 0.0, 0.4387], ["Si", 0.1667, 0.1667, 0.4387], ["Si", 0.3333, 0.5, 0.4387], ["Si", 0.5, 0.8333, 0.4387], ["Si", 0.5, 0.3333, 0.4387], ["Si", 0.6667, 0.6667, 0.4387], ["Si", 0.8333, 0.0, 0.4387], ["Si", 0.6667, 0.1667, 0.4387], ["Si", 0.8333, 0.5, 0.4387], ["Si", 0.0, 0.8333, 0.4387], ["Si", 0.0, 0.3333, 0.4387], ["C", 1.0, 0.5, 0.425], ["C", 0.1667, 0.8333, 0.425], ["C", 0.0, 0.0, 0.425], ["C", 0.1667, 0.3333, 0.425], ["C", 0.3333, 0.6667, 0.425], ["C", 0.3333, 0.1667, 0.425], ["C", 0.5, 0.5, 0.425], ["C", 0.6667, 0.8333, 0.425], ["C", 0.5, 1.0, 0.425], ["C", 0.6667, 0.3333, 0.425], ["C", 0.8333, 0.6667, 0.425], ["C", 0.8333, 0.1667, 0.425], ["Si", 1.0, 0.5, 0.3831], ["Si", 0.1667, 0.8333, 0.3831], ["Si", 0.0, 0.0, 0.3831], ["Si", 0.1667, 0.3333, 0.3831], ["Si", 0.3333, 0.6667, 0.3831], ["Si", 0.3333, 0.1667, 0.3831], ["Si", 0.5, 0.5, 0.3831], ["Si", 0.6667, 0.8333, 0.3831], ["Si", 0.5, 1.0, 0.3831], ["Si", 0.6667, 0.3333, 0.3831], ["Si", 0.8333, 0.6667, 0.3831], ["Si", 0.8333, 0.1667, 0.3831], ["C", 0.1667, 0.6667, 0.3692], ["C", 0.3333, 0.0, 0.3692], ["C", 0.1667, 0.1667, 0.3692], ["C", 0.3333, 0.5, 0.3692], ["C", 0.5, 0.8333, 0.3692], ["C", 0.5, 0.3333, 0.3692], ["C", 0.6667, 0.6667, 0.3692], ["C", 0.8333, 0.0, 0.3692], ["C", 0.6667, 0.1667, 0.3692], ["C", 0.8333, 0.5, 0.3692], ["C", 0.0, 0.8333, 0.3692], ["C", 0.0, 0.3333, 0.3692], ["H", 0.1667, 0.6667, 0.3455], ["H", 0.3333, 0.0, 0.3455], ["H", 0.1667, 0.1667, 0.3455], ["H", 0.3333, 0.5, 0.3455], ["H", 0.5, 0.8333, 0.3455], ["H", 0.5, 0.3333, 0.3455], ["H", 0.6667, 0.6667, 0.3455], ["H", 0.8333, 0.0, 0.3455], ["H", 0.6667, 0.1667, 0.3455], ["H", 0.8333, 0.5, 0.3455], ["H", 0.0, 0.8333, 0.3455], ["H", 0.0, 0.3333, 0.3455], ["Si", 0.0068, 0.5075, 0.9972], ["Si", 0.1678, 0.8372, 0.9982], ["Si", 0.0038, 0.007, 0.9991], ["Si", 0.1732, 0.3464, 0.0004], ["Si", 0.342, 0.6762, 0.9993], ["Si", 0.3304, 0.1696, 0.0002], ["Si", 0.5035, 0.505, 0.9993], ["Si", 0.6689, 0.8418, 0.9998], ["Si", 0.4963, 0.0065, 0.0008], ["Si", 0.6701, 0.3377, 0.0028], ["Si", 0.8343, 0.6756, 0.9976], ["Si", 0.8376, 0.1734, 0.9994], ["C", 0.1705, 0.6713, 0.0128], ["C", 0.3303, 0.0039, 0.0145], ["C", 0.1674, 0.1741, 0.0141], ["C", 0.3403, 0.5085, 0.0144], ["C", 0.5036, 0.8423, 0.0145], ["C", 0.5008, 0.3365, 0.014], ["C", 0.6684, 0.6725, 0.0134], ["C", 0.837, 0.0066, 0.0136], ["C", 0.6696, 0.1706, 0.0144], ["C", 0.8385, 0.5083, 0.0122], ["C", 0.0009, 0.8381, 0.0132], ["C", 0.002, 0.3402, 0.0135], ["Si", 0.1672, 0.6672, 0.0547], ["Si", 0.332, 1.0, 0.0556], ["Si", 0.1664, 0.1675, 0.0555], ["Si", 0.3348, 0.5017, 0.0555], ["Si", 0.5003, 0.8345, 0.0556], ["Si", 0.5001, 0.3337, 0.0558], ["Si", 0.667, 0.6678, 0.0551], ["Si", 0.8342, 0.0011, 0.0553], ["Si", 0.6673, 0.1671, 0.0559], ["Si", 0.8347, 0.5018, 0.0549], ["Si", 1.0, 0.834, 0.0548], ["Si", 0.0003, 0.3347, 0.0552], ["C", 0.1667, 0.5, 0.0694], ["C", 0.3333, 0.8333, 0.0694], ["C", 0.1667, 1.0, 0.0694], ["C", 0.3333, 0.3333, 0.0694], ["C", 0.5, 0.6667, 0.0694], ["C", 0.5, 0.1667, 0.0694], ["C", 0.6667, 0.5, 0.0694], ["C", 0.8333, 0.8333, 0.0694], ["C", 0.6667, 1.0, 0.0694], ["C", 0.8333, 0.3333, 0.0694], ["C", 0.0, 0.6667, 0.0694], ["C", 0.0, 0.1667, 0.0694], ["Si", 0.1667, 0.5, 0.1113], ["Si", 0.3333, 0.8333, 0.1113], ["Si", 0.1667, 1.0, 0.1113], ["Si", 0.3333, 0.3333, 0.1113], ["Si", 0.5, 0.6667, 0.1113], ["Si", 0.5, 0.1667, 0.1113], ["Si", 0.6667, 0.5, 0.1113], ["Si", 0.8333, 0.8333, 0.1113], ["Si", 0.6667, 1.0, 0.1113], ["Si", 0.8333, 0.3333, 0.1113], ["Si", 0.0, 0.6667, 0.1113], ["Si", 0.0, 0.1667, 0.1113], ["C", 0.1667, 0.6667, 0.1252], ["C", 0.3333, 0.0, 0.1252], ["C", 0.1667, 0.1667, 0.1252], ["C", 0.3333, 0.5, 0.1252], ["C", 0.5, 0.8333, 0.1252], ["C", 0.5, 0.3333, 0.1252], ["C", 0.6667, 0.6667, 0.1252], ["C", 0.8333, 0.0, 0.1252], ["C", 0.6667, 0.1667, 0.1252], ["C", 0.8333, 0.5, 0.1252], ["C", 0.0, 0.8333, 0.1252], ["C", 0.0, 0.3333, 0.1252], ["Si", 0.1667, 0.6667, 0.167], ["Si", 0.3333, 0.0, 0.167], ["Si", 0.1667, 0.1667, 0.167], ["Si", 0.3333, 0.5, 0.167], ["Si", 0.5, 0.8333, 0.167], ["Si", 0.5, 0.3333, 0.167], ["Si", 0.6667, 0.6667, 0.167], ["Si", 0.8333, 0.0, 0.167], ["Si", 0.6667, 0.1667, 0.167], ["Si", 0.8333, 0.5, 0.167], ["Si", 0.0, 0.8333, 0.167], ["Si", 0.0, 0.3333, 0.167], ["C", 1.0, 0.5, 0.1808], ["C", 0.1667, 0.8333, 0.1808], ["C", 0.0, 0.0, 0.1808], ["C", 0.1667, 0.3333, 0.1808], ["C", 0.3333, 0.6667, 0.1808], ["C", 0.3333, 0.1667, 0.1808], ["C", 0.5, 0.5, 0.1808], ["C", 0.6667, 0.8333, 0.1808], ["C", 0.5, 1.0, 0.1808], ["C", 0.6667, 0.3333, 0.1808], ["C", 0.8333, 0.6667, 0.1808], ["C", 0.8333, 0.1667, 0.1808], ["Si", 1.0, 0.5, 0.2226], ["Si", 0.1667, 0.8333, 0.2226], ["Si", 0.0, 0.0, 0.2226], ["Si", 0.1667, 0.3333, 0.2226], ["Si", 0.3333, 0.6667, 0.2226], ["Si", 0.3333, 0.1667, 0.2226], ["Si", 0.5, 0.5, 0.2226], ["Si", 0.6667, 0.8333, 0.2226], ["Si", 0.5, 1.0, 0.2226], ["Si", 0.6667, 0.3333, 0.2226], ["Si", 0.8333, 0.6667, 0.2226], ["Si", 0.8333, 0.1667, 0.2226], ["C", 0.1667, 0.6667, 0.2365], ["C", 0.3333, 0.0, 0.2365], ["C", 0.1667, 0.1667, 0.2365], ["C", 0.3333, 0.5, 0.2365], ["C", 0.5, 0.8333, 0.2365], ["C", 0.5, 0.3333, 0.2365], ["C", 0.6667, 0.6667, 0.2365], ["C", 0.8333, 0.0, 0.2365], ["C", 0.6667, 0.1667, 0.2365], ["C", 0.8333, 0.5, 0.2365], ["C", 0.0, 0.8333, 0.2365], ["C", 0.0, 0.3333, 0.2365], ["H", 0.1667, 0.6667, 0.2602], ["H", 0.3333, 0.0, 0.2602], ["H", 0.1667, 0.1667, 0.2602], ["H", 0.3333, 0.5, 0.2602], ["H", 0.5, 0.8333, 0.2602], ["H", 0.5, 0.3333, 0.2602], ["H", 0.6667, 0.6667, 0.2602], ["H", 0.8333, 0.0, 0.2602], ["H", 0.6667, 0.1667, 0.2602], ["H", 0.8333, 0.5, 0.2602], ["H", 0.0, 0.8333, 0.2602], ["H", 0.0, 0.3333, 0.2602], ["O", 0.9149, 0.4574, 0.8846], ["O", 0.3842, 0.212, 0.8453], ["Y", 0.6899, 0.6451, 0.6721], ["O", 0.1619, 0.8357, 0.9628], ["Y", 0.6513, 0.8027, 0.7956], ["O", 0.3606, 0.4058, 0.7265], ["Y", 0.067, 0.3756, 0.8648], ["O", 0.1178, 0.4343, 0.6915], ["O", 0.8489, 0.8002, 0.7072], ["O", 0.0999, 0.3524, 0.9114], ["O", 0.3623, 0.6867, 0.964], ["Y", 0.0431, 0.8779, 0.6769], ["O", 0.6902, 0.1917, 0.815], ["O", 0.0118, 0.1605, 0.8407], ["Y", 0.4677, 0.7831, 0.8668], ["Y", 0.2131, 0.8202, 0.7417], ["O", 0.8653, 0.6898, 0.6426], ["Y", 0.2583, 0.0405, 0.8777], ["O", 0.5052, 0.4979, 0.6422], ["Y", 0.6374, 0.1471, 0.746], ["O", 0.0037, 0.0111, 0.6437], ["O", 0.2282, 0.6262, 0.877], ["Y", 0.8631, 0.9807, 0.7363], ["O", 0.654, 0.2229, 0.9179], ["O", 0.4587, 0.6049, 0.7802], ["O", 0.3228, 0.1788, 0.6415], ["Y", 0.7901, 0.3574, 0.673], ["O", 0.672, 0.4279, 0.8474], ["O", 0.0088, 0.5059, 0.961], ["Y", 0.0111, 0.8446, 0.932], ["O", 0.6275, 0.9026, 0.7529], ["Er", 0.9831, 0.8392, 0.7959], ["Y", 0.2493, 0.5531, 0.8006], ["Y", 0.8185, 0.4707, 0.8062], ["O", 0.3672, 0.8146, 0.7044], ["O", 0.6281, 0.8773, 0.9022], ["Y", 0.2212, 0.2205, 0.8172], ["O", 0.4343, 0.5854, 0.9004], ["Y", 0.6391, 0.0157, 0.9368], ["Y", 0.4633, 0.4184, 0.8713], ["O", 0.9218, 0.6763, 0.8324], ["Y", 0.6308, 0.6819, 0.9293], ["O", 0.0835, 0.9439, 0.7542], ["O", 0.6693, 0.8316, 0.8427], ["Er", 0.5326, 0.3148, 0.9394], ["O", 0.0141, 0.0161, 0.963], ["O", 0.4539, 0.0017, 0.8647], ["Y", 0.4252, 0.1013, 0.6694], ["Y", 0.5834, 0.9023, 0.6758], ["Y", 0.0982, 0.3702, 0.7381], ["O", 0.1382, 0.3174, 0.7834], ["O", 0.1017, 0.8046, 0.8884], ["Y", 0.3351, 0.4601, 0.674], ["O", 0.5142, 0.4972, 0.9635], ["O", 0.339, 0.6519, 0.6437], ["O", 0.6106, 0.1716, 0.6996], ["Y", 0.1402, 0.7244, 0.8472], ["O", 0.3475, 0.7809, 0.8204], ["O", 0.6352, 0.4895, 0.9065], ["Y", 0.8558, 0.6219, 0.7355], ["O", 0.0512, 0.7031, 0.7056], ["O", 0.8306, 0.1752, 0.9632], ["O", 0.8296, 0.6845, 0.9616], ["O", 0.0142, 0.4531, 0.8211], ["Y", 0.9022, 0.1943, 0.8016], ["O", 0.6754, 0.8255, 0.6426], ["Y", 0.1685, 0.2069, 0.9342], ["O", 0.1674, 0.329, 0.6412], ["O", 0.4901, 0.0215, 0.9656], ["O", 0.8261, 0.1867, 0.6425], ["Y", 0.9851, 0.1757, 0.6708], ["Er", 0.5212, 0.4483, 0.7639], ["O", 0.1833, 0.3687, 0.9652], ["O", 0.878, 0.9807, 0.7888], ["O", 0.518, 0.6696, 0.6933], ["Y", 0.8302, 0.6019, 0.8775], ["O", 0.3721, 0.2401, 0.7811], ["Y", 0.1742, 0.6553, 0.6727], ["O", 0.8232, 0.78, 0.901], ["Y", 0.85, 0.9776, 0.8757], ["O", 0.6333, 0.3096, 0.6412], ["O", 0.068, 0.0416, 0.9], ["O", 0.9886, 0.5004, 0.6435], ["Y", 0.2499, 0.5722, 0.9259], ["O", 0.3603, 0.2445, 0.9053], ["O", 0.0094, 0.6682, 0.7731], ["O", 0.1836, 0.9525, 0.8262], ["Y", 0.2475, 0.1504, 0.738], ["O", 0.67, 0.8527, 0.964], ["O", 0.7289, 0.4924, 0.698], ["Y", 0.4431, 0.6996, 0.7351], ["O", 0.6982, 0.3912, 0.7618], ["O", 0.5016, 0.9892, 0.6414], ["Er", 0.6686, 0.2218, 0.8671], ["O", 0.0697, 0.1627, 0.7165], ["O", 0.2496, 0.0191, 0.7018], ["Y", 0.419, 0.0431, 0.8125], ["O", 0.2235, 0.6062, 0.753], ["O", 0.8714, 0.2228, 0.7536], ["O", 0.1807, 0.8399, 0.6443], ["O", 0.8338, 0.1724, 0.8842], ["O", 0.3279, 0.1809, 0.9645], ["O", 0.7873, 0.0403, 0.697], ["Y", 0.8941, 0.3431, 0.9267], ["O", 0.7448, 0.672, 0.7758], ["O", 0.411, 0.0065, 0.7639], ["O", 0.2945, 0.4323, 0.8395]]}, "structure_after_r2scan": {"lattice_angstrom": [[9.228, 5.328, 0.0], [-9.228, 5.328, 0.0], [0.0, 0.0, 45.243]], "sites_fractional": [["Si", 0.9955, 0.4957, 0.6068], ["Si", 0.1699, 0.8321, 0.6073], ["Si", 0.0004, 0.9986, 0.6066], ["Si", 0.1637, 0.3293, 0.605], ["Si", 0.335, 0.6609, 0.6068], ["Si", 0.3299, 0.17, 0.6061], ["Si", 0.5008, 0.4968, 0.6051], ["Si", 0.6684, 0.8287, 0.6064], ["Si", 0.5004, 0.9945, 0.6052], ["Si", 0.6581, 0.3265, 0.6049], ["Si", 0.8397, 0.6677, 0.6062], ["Si", 0.8303, 0.1677, 0.6059], ["C", 0.1667, 0.6637, 0.5935], ["C", 0.3341, 0.0005, 0.5933], ["C", 0.1633, 0.1637, 0.5914], ["C", 0.333, 0.4964, 0.592], ["C", 0.5003, 0.8283, 0.5923], ["C", 0.4969, 0.331, 0.5909], ["C", 0.6697, 0.6644, 0.5922], ["C", 0.8332, 0.9995, 0.5931], ["C", 0.664, 0.1632, 0.5914], ["C", 0.83, 0.4961, 0.5926], ["C", 0.0043, 0.8341, 0.5925], ["C", 0.9983, 0.3323, 0.5919], ["Si", 0.1666, 0.666, 0.5509], ["Si", 0.3331, 0.0002, 0.5507], ["Si", 0.1659, 0.1658, 0.55], ["Si", 0.3332, 0.4995, 0.5502], ["Si", 0.5, 0.8321, 0.5504], ["Si", 0.4992, 0.3328, 0.5497], ["Si", 0.6673, 0.6662, 0.5503], ["Si", 0.8334, 0.0001, 0.5507], ["Si", 0.6662, 0.1659, 0.5499], ["Si", 0.8325, 0.4992, 0.5505], ["Si", 0.0011, 0.8338, 0.5505], ["Si", 0.9996, 0.3333, 0.5502], ["C", 0.1667, 0.5, 0.5363], ["C", 0.3333, 0.8333, 0.5363], ["C", 0.1667, 1.0, 0.5363], ["C", 0.3333, 0.3333, 0.5363], ["C", 0.5, 0.6667, 0.5363], ["C", 0.5, 0.1667, 0.5363], ["C", 0.6667, 0.5, 0.5363], ["C", 0.8333, 0.8333, 0.5363], ["C", 0.6667, 1.0, 0.5363], ["C", 0.8333, 0.3333, 0.5363], ["C", 0.0, 0.6667, 0.5363], ["C", 0.0, 0.1667, 0.5363], ["Si", 0.1667, 0.5, 0.4944], ["Si", 0.3333, 0.8333, 0.4944], ["Si", 0.1667, 1.0, 0.4944], ["Si", 0.3333, 0.3333, 0.4944], ["Si", 0.5, 0.6667, 0.4944], ["Si", 0.5, 0.1667, 0.4944], ["Si", 0.6667, 0.5, 0.4944], ["Si", 0.8333, 0.8333, 0.4944], ["Si", 0.6667, 1.0, 0.4944], ["Si", 0.8333, 0.3333, 0.4944], ["Si", 0.0, 0.6667, 0.4944], ["Si", 0.0, 0.1667, 0.4944], ["C", 0.1667, 0.6667, 0.4805], ["C", 0.3333, 0.0, 0.4805], ["C", 0.1667, 0.1667, 0.4805], ["C", 0.3333, 0.5, 0.4805], ["C", 0.5, 0.8333, 0.4805], ["C", 0.5, 0.3333, 0.4805], ["C", 0.6667, 0.6667, 0.4805], ["C", 0.8333, 0.0, 0.4805], ["C", 0.6667, 0.1667, 0.4805], ["C", 0.8333, 0.5, 0.4805], ["C", 0.0, 0.8333, 0.4805], ["C", 0.0, 0.3333, 0.4805], ["Si", 0.1667, 0.6667, 0.4387], ["Si", 0.3333, 0.0, 0.4387], ["Si", 0.1667, 0.1667, 0.4387], ["Si", 0.3333, 0.5, 0.4387], ["Si", 0.5, 0.8333, 0.4387], ["Si", 0.5, 0.3333, 0.4387], ["Si", 0.6667, 0.6667, 0.4387], ["Si", 0.8333, 0.0, 0.4387], ["Si", 0.6667, 0.1667, 0.4387], ["Si", 0.8333, 0.5, 0.4387], ["Si", 0.0, 0.8333, 0.4387], ["Si", 0.0, 0.3333, 0.4387], ["C", 1.0, 0.5, 0.425], ["C", 0.1667, 0.8333, 0.425], ["C", 0.0, 0.0, 0.425], ["C", 0.1667, 0.3333, 0.425], ["C", 0.3333, 0.6667, 0.425], ["C", 0.3333, 0.1667, 0.425], ["C", 0.5, 0.5, 0.425], ["C", 0.6667, 0.8333, 0.425], ["C", 0.5, 1.0, 0.425], ["C", 0.6667, 0.3333, 0.425], ["C", 0.8333, 0.6667, 0.425], ["C", 0.8333, 0.1667, 0.425], ["Si", 1.0, 0.5, 0.3831], ["Si", 0.1667, 0.8333, 0.3831], ["Si", 0.0, 0.0, 0.3831], ["Si", 0.1667, 0.3333, 0.3831], ["Si", 0.3333, 0.6667, 0.3831], ["Si", 0.3333, 0.1667, 0.3831], ["Si", 0.5, 0.5, 0.3831], ["Si", 0.6667, 0.8333, 0.3831], ["Si", 0.5, 1.0, 0.3831], ["Si", 0.6667, 0.3333, 0.3831], ["Si", 0.8333, 0.6667, 0.3831], ["Si", 0.8333, 0.1667, 0.3831], ["C", 0.1667, 0.6667, 0.3692], ["C", 0.3333, 0.0, 0.3692], ["C", 0.1667, 0.1667, 0.3692], ["C", 0.3333, 0.5, 0.3692], ["C", 0.5, 0.8333, 0.3692], ["C", 0.5, 0.3333, 0.3692], ["C", 0.6667, 0.6667, 0.3692], ["C", 0.8333, 0.0, 0.3692], ["C", 0.6667, 0.1667, 0.3692], ["C", 0.8333, 0.5, 0.3692], ["C", 0.0, 0.8333, 0.3692], ["C", 0.0, 0.3333, 0.3692], ["H", 0.1667, 0.6667, 0.3455], ["H", 0.3333, 0.0, 0.3455], ["H", 0.1667, 0.1667, 0.3455], ["H", 0.3333, 0.5, 0.3455], ["H", 0.5, 0.8333, 0.3455], ["H", 0.5, 0.3333, 0.3455], ["H", 0.6667, 0.6667, 0.3455], ["H", 0.8333, 0.0, 0.3455], ["H", 0.6667, 0.1667, 0.3455], ["H", 0.8333, 0.5, 0.3455], ["H", 0.0, 0.8333, 0.3455], ["H", 0.0, 0.3333, 0.3455], ["Si", 0.0043, 0.5013, 0.9966], ["Si", 0.166, 0.833, 0.998], ["Si", 0.0007, 0.001, 0.999], ["Si", 0.1717, 0.3415, 0.9997], ["Si", 0.3395, 0.6724, 0.9984], ["Si", 0.3268, 0.1634, 0.0005], ["Si", 0.5021, 0.4998, 0.999], ["Si", 0.6667, 0.8363, 0.9995], ["Si", 0.4941, 0.0044, 0.0005], ["Si", 0.669, 0.3347, 0.0089], ["Si", 0.8315, 0.6714, 0.9977], ["Si", 0.8361, 0.1677, 0.9992], ["C", 0.168, 0.6666, 0.0122], ["C", 0.3285, 0.9996, 0.0144], ["C", 0.1651, 0.1698, 0.0138], ["C", 0.3388, 0.5047, 0.0136], ["C", 0.5016, 0.8394, 0.0136], ["C", 0.499, 0.3316, 0.014], ["C", 0.666, 0.6679, 0.0132], ["C", 0.8345, 0.0017, 0.0133], ["C", 0.6687, 0.1673, 0.0144], ["C", 0.8368, 0.5044, 0.0119], ["C", 0.9992, 0.8335, 0.013], ["C", 0.0006, 0.3356, 0.0128], ["Si", 0.1671, 0.6662, 0.0544], ["Si", 0.3312, 0.9987, 0.0556], ["Si", 0.1655, 0.1665, 0.0553], ["Si", 0.3347, 0.5016, 0.0551], ["Si", 0.4996, 0.8338, 0.0552], ["Si", 0.4989, 0.3327, 0.0566], ["Si", 0.6664, 0.6676, 0.055], ["Si", 0.8341, 0.0003, 0.0551], ["Si", 0.6671, 0.1658, 0.0566], ["Si", 0.8352, 0.5018, 0.0558], ["Si", 0.9996, 0.8336, 0.0548], ["Si", 0.0006, 0.3338, 0.0549], ["C", 0.1667, 0.5, 0.0694], ["C", 0.3333, 0.8333, 0.0694], ["C", 0.1667, 1.0, 0.0694], ["C", 0.3333, 0.3333, 0.0694], ["C", 0.5, 0.6667, 0.0694], ["C", 0.5, 0.1667, 0.0694], ["C", 0.6667, 0.5, 0.0694], ["C", 0.8333, 0.8333, 0.0694], ["C", 0.6667, 1.0, 0.0694], ["C", 0.8333, 0.3333, 0.0694], ["C", 0.0, 0.6667, 0.0694], ["C", 0.0, 0.1667, 0.0694], ["Si", 0.1667, 0.5, 0.1113], ["Si", 0.3333, 0.8333, 0.1113], ["Si", 0.1667, 1.0, 0.1113], ["Si", 0.3333, 0.3333, 0.1113], ["Si", 0.5, 0.6667, 0.1113], ["Si", 0.5, 0.1667, 0.1113], ["Si", 0.6667, 0.5, 0.1113], ["Si", 0.8333, 0.8333, 0.1113], ["Si", 0.6667, 1.0, 0.1113], ["Si", 0.8333, 0.3333, 0.1113], ["Si", 0.0, 0.6667, 0.1113], ["Si", 0.0, 0.1667, 0.1113], ["C", 0.1667, 0.6667, 0.1252], ["C", 0.3333, 0.0, 0.1252], ["C", 0.1667, 0.1667, 0.1252], ["C", 0.3333, 0.5, 0.1252], ["C", 0.5, 0.8333, 0.1252], ["C", 0.5, 0.3333, 0.1252], ["C", 0.6667, 0.6667, 0.1252], ["C", 0.8333, 0.0, 0.1252], ["C", 0.6667, 0.1667, 0.1252], ["C", 0.8333, 0.5, 0.1252], ["C", 0.0, 0.8333, 0.1252], ["C", 0.0, 0.3333, 0.1252], ["Si", 0.1667, 0.6667, 0.167], ["Si", 0.3333, 0.0, 0.167], ["Si", 0.1667, 0.1667, 0.167], ["Si", 0.3333, 0.5, 0.167], ["Si", 0.5, 0.8333, 0.167], ["Si", 0.5, 0.3333, 0.167], ["Si", 0.6667, 0.6667, 0.167], ["Si", 0.8333, 0.0, 0.167], ["Si", 0.6667, 0.1667, 0.167], ["Si", 0.8333, 0.5, 0.167], ["Si", 0.0, 0.8333, 0.167], ["Si", 0.0, 0.3333, 0.167], ["C", 1.0, 0.5, 0.1808], ["C", 0.1667, 0.8333, 0.1808], ["C", 0.0, 0.0, 0.1808], ["C", 0.1667, 0.3333, 0.1808], ["C", 0.3333, 0.6667, 0.1808], ["C", 0.3333, 0.1667, 0.1808], ["C", 0.5, 0.5, 0.1808], ["C", 0.6667, 0.8333, 0.1808], ["C", 0.5, 1.0, 0.1808], ["C", 0.6667, 0.3333, 0.1808], ["C", 0.8333, 0.6667, 0.1808], ["C", 0.8333, 0.1667, 0.1808], ["Si", 1.0, 0.5, 0.2226], ["Si", 0.1667, 0.8333, 0.2226], ["Si", 0.0, 0.0, 0.2226], ["Si", 0.1667, 0.3333, 0.2226], ["Si", 0.3333, 0.6667, 0.2226], ["Si", 0.3333, 0.1667, 0.2226], ["Si", 0.5, 0.5, 0.2226], ["Si", 0.6667, 0.8333, 0.2226], ["Si", 0.5, 1.0, 0.2226], ["Si", 0.6667, 0.3333, 0.2226], ["Si", 0.8333, 0.6667, 0.2226], ["Si", 0.8333, 0.1667, 0.2226], ["C", 0.1667, 0.6667, 0.2365], ["C", 0.3333, 0.0, 0.2365], ["C", 0.1667, 0.1667, 0.2365], ["C", 0.3333, 0.5, 0.2365], ["C", 0.5, 0.8333, 0.2365], ["C", 0.5, 0.3333, 0.2365], ["C", 0.6667, 0.6667, 0.2365], ["C", 0.8333, 0.0, 0.2365], ["C", 0.6667, 0.1667, 0.2365], ["C", 0.8333, 0.5, 0.2365], ["C", 0.0, 0.8333, 0.2365], ["C", 0.0, 0.3333, 0.2365], ["H", 0.1667, 0.6667, 0.2602], ["H", 0.3333, 0.0, 0.2602], ["H", 0.1667, 0.1667, 0.2602], ["H", 0.3333, 0.5, 0.2602], ["H", 0.5, 0.8333, 0.2602], ["H", 0.5, 0.3333, 0.2602], ["H", 0.6667, 0.6667, 0.2602], ["H", 0.8333, 0.0, 0.2602], ["H", 0.6667, 0.1667, 0.2602], ["H", 0.8333, 0.5, 0.2602], ["H", 0.0, 0.8333, 0.2602], ["H", 0.0, 0.3333, 0.2602], ["O", 0.9033, 0.4314, 0.8824], ["O", 0.372, 0.182, 0.8455], ["Y", 0.6854, 0.6322, 0.6716], ["O", 0.1625, 0.8334, 0.9625], ["Y", 0.6422, 0.7689, 0.7955], ["O", 0.3563, 0.3743, 0.7264], ["Y", 0.0548, 0.3442, 0.8645], ["O", 0.1149, 0.4142, 0.6923], ["O", 0.8421, 0.7809, 0.707], ["O", 0.0887, 0.3274, 0.9111], ["O", 0.3575, 0.6817, 0.9627], ["Y", 0.039, 0.8614, 0.677], ["O", 0.6827, 0.1666, 0.8158], ["O", 0.9989, 0.1281, 0.8404], ["Y", 0.4583, 0.7578, 0.8671], ["Y", 0.2043, 0.7876, 0.7429], ["O", 0.8619, 0.6827, 0.6423], ["Y", 0.2501, 0.0126, 0.8781], ["O", 0.5021, 0.4922, 0.6414], ["Y", 0.626, 0.1225, 0.7454], ["O", 0.0028, 0.0003, 0.6436], ["O", 0.219, 0.5979, 0.8773], ["Y", 0.8485, 0.9561, 0.7359], ["O", 0.6484, 0.2072, 0.9172], ["O", 0.4492, 0.5682, 0.7805], ["O", 0.3245, 0.184, 0.6421], ["Y", 0.7858, 0.3431, 0.6728], ["O", 0.6584, 0.4007, 0.8473], ["O", 0.9982, 0.4924, 0.9602], ["Y", 0.0039, 0.8255, 0.9322], ["O", 0.6156, 0.8662, 0.7531], ["Er", 0.9729, 0.807, 0.7956], ["Y", 0.2405, 0.5203, 0.8013], ["Y", 0.808, 0.4406, 0.8057], ["O", 0.3555, 0.7837, 0.7058], ["O", 0.6189, 0.8552, 0.9023], ["Y", 0.208, 0.1862, 0.8172], ["O", 0.4286, 0.5602, 0.9], ["Y", 0.6296, 0.9963, 0.9369], ["Y", 0.4547, 0.3916, 0.8708], ["O", 0.9115, 0.6465, 0.8317], ["Y", 0.6254, 0.6627, 0.9295], ["O", 0.0749, 0.9088, 0.7542], ["O", 0.6589, 0.805, 0.8426], ["Er", 0.5208, 0.2904, 0.9383], ["O", 0.0074, 0.0031, 0.9627], ["O", 0.4485, 0.9784, 0.8647], ["Y", 0.4219, 0.0953, 0.6689], ["Y", 0.5636, 0.8751, 0.6755], ["Y", 0.0871, 0.34, 0.7383], ["O", 0.1266, 0.2824, 0.7829], ["O", 0.0899, 0.7781, 0.8882], ["Y", 0.3296, 0.4284, 0.6735], ["O", 0.5132, 0.4805, 0.9633], ["O", 0.3397, 0.6512, 0.6434], ["O", 0.6041, 0.1563, 0.6993], ["Y", 0.1283, 0.693, 0.8476], ["O", 0.3346, 0.7477, 0.821], ["O", 0.627, 0.4656, 0.9066], ["Y", 0.8476, 0.6027, 0.7351], ["O", 0.0446, 0.6831, 0.7054], ["O", 0.8222, 0.1629, 0.9628], ["O", 0.8244, 0.6725, 0.9617], ["O", 0.004, 0.4198, 0.8202], ["Y", 0.8901, 0.1618, 0.8016], ["O", 0.6714, 0.8171, 0.6425], ["Y", 0.1608, 0.1867, 0.9345], ["O", 0.1572, 0.3203, 0.641], ["O", 0.4957, 0.0327, 0.9654], ["O", 0.826, 0.1811, 0.6422], ["Y", 0.9737, 0.1546, 0.6706], ["Er", 0.5114, 0.4157, 0.7635], ["O", 0.1828, 0.3595, 0.9641], ["O", 0.869, 0.948, 0.7883], ["O", 0.5044, 0.6416, 0.6927], ["Y", 0.8191, 0.5775, 0.877], ["O", 0.3639, 0.2115, 0.7813], ["Y", 0.1686, 0.6342, 0.6727], ["O", 0.8151, 0.757, 0.9005], ["Y", 0.8395, 0.9523, 0.8756], ["O", 0.6333, 0.3061, 0.641], ["O", 0.0621, 0.0204, 0.8999], ["O", 0.9838, 0.4916, 0.6432], ["Y", 0.2466, 0.5463, 0.9263], ["O", 0.355, 0.2193, 0.9055], ["O", 0.997, 0.6364, 0.773], ["O", 0.1725, 0.9225, 0.8253], ["Y", 0.2354, 0.1193, 0.7387], ["O", 0.6661, 0.8401, 0.9635], ["O", 0.7204, 0.4765, 0.6974], ["Y", 0.432, 0.6648, 0.7353], ["O", 0.6865, 0.3592, 0.7611], ["O", 0.5002, 0.983, 0.6416], ["Er", 0.661, 0.1991, 0.8672], ["O", 0.0592, 0.1342, 0.716], ["O", 0.2474, 0.0029, 0.7012], ["Y", 0.4108, 0.0166, 0.8129], ["O", 0.2138, 0.5741, 0.754], ["O", 0.859, 0.1893, 0.7533], ["O", 0.179, 0.8313, 0.6444], ["O", 0.824, 0.1485, 0.8834], ["O", 0.3243, 0.1733, 0.9647], ["O", 0.7722, 0.0144, 0.6963], ["Y", 0.8884, 0.3261, 0.9259], ["O", 0.7355, 0.6405, 0.7755], ["O", 0.4031, 0.978, 0.7643], ["O", 0.28, 0.3978, 0.8397]]}, "definitions": "The barrier for holes is the channel's valence edge less the insulator's, and that for electrons is the insulator's conduction edge less the channel's. By our own rule, the glass's valence edge passes over one filled level for every 20 anions, which in oxides usually puts it 0.2 to 0.7 eV under the highest, and with nitrogen can put it further. Its conduction edge passes over up to as many empty levels that are spread over fewer than ten atoms.", "run_times": ["r²SCAN and HSE06 on the channel's crystal in our DFT code (8 atoms): 8 s on 16 vCPUs (Intel Xeon).", "melt, quench and vibrations of the glass with PET-MAD, 6 runs (100 atoms): 1,072 to 1,211 s each on 4 vCPUs (Intel Xeon).", "r²SCAN relaxation of the glass in our DFT code, 6 runs (100 atoms): 222 to 445 s each on 16 vCPUs (AMD EPYC, Intel Xeon).", "levels of the glass in our DFT code, once with HSE06 and twice with dielectric-dependent PBE0, 6 runs (100 atoms): 214 to 324 s each on 16 vCPUs (AMD EPYC).", "melt and quench of the insulator on the channel with PET-MAD, 10 runs (275 atoms): 852 to 2,474 s each on 16 vCPUs (AMD EPYC, Intel Xeon).", "r²SCAN relaxation of the stack in our DFT code, 10 runs (371 atoms): 258 to 572 s each on 16 vCPUs (AMD EPYC, Intel Xeon)."]}